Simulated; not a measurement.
{"molecule": "Al(SiH3)2", "what": "The cross section and rate for the ionisation of bis(silyl)aluminium by electrons, with its polarisability, in the gas", "formula": "H6AlSi2", "ligands": {"SiH3": "silyl"}, "about": "Each species is calculated as one molecule in vacuum, in its lowest form found. Molecules are chosen to fill series, and some have never been made.", "series": ["The ions of M(SiH3)2, in the gas", "The ions of Al(SiH3)X, in the gas", "The ions of AlX2, in the gas", "The ions of AlH₂₋ₙ(SiH3)ₙ, in the gas", "The ions of AlMe₂₋ₙ(SiH3)ₙ, in the gas", "The ions of Al(SiH3)ₙ, in the gas", "The ions of Al(SiH3)₂₋ₙClₙ, in the gas"], "method": {"structure": "The lowest form found of the neutral, a doublet, from starts that the learned potential OrbMol-v2 proposed. It was relaxed in ωB97X-D3(BJ), in PySCF.", "cross_section": "The binary-encounter-Bethe (BEB) model of Kim and Rudd (Phys. Rev. A 50, 3954), a formula with no fitted constant, on the binding and kinetic energies of Hartree–Fock orbitals from PySCF 2.15.1. Those are in def2-TZVP. The level with the largest share (96%) of the orbital that ωB97X-D3(BJ)'s ion lacks is moved to ωB97M-V's vertical ionisation energy, as is any that lies above that, and the others keep Hartree–Fock's energies, which are often too deep. The rates depend strongly on those levels, so they're rougher than the peak. It's the total over all the ions that a collision gives, but leaves out excitation followed by autoionisation. Orbitals of like energies are listed together. Atoms beyond Ne have that basis uncontracted, and SBKJC core potentials, after Huo and Kim (Chem. Phys. Lett. 319, 576). Ionisation from those cores is left out.", "on_G₀W₀'s_levels": "The same sum, on ωB97X-D3(BJ)'s orbitals in that basis, with their binding energies from PySCF's G₀W₀ (density-fitted, by analytic continuation), and with no level moved. Each estimates a band of the photoelectron spectrum, without spin–orbit coupling, though beyond about 20 eV a real band often breaks up into satellites. Levels that DFT puts deeper than 40 eV only keep DFT's energies, and are marked so. A level's make-up is Löwdin's, in the free atoms' orbitals. Each spin has levels of its own, which only roughly stand for the ion's multiplets.", "dipole_and_polarisability": "ωB97M-V without its VV10 term, in PySCF, with all electrons in x2c-TZVPPall and diffuse functions. The polarisability is the electronic part alone, from the dipole in small static fields."}, "checks_against_measurements": ["On 13 measured peak cross sections of main-group molecules (etchants, CO2 and halides of Si, Ga, Ge and Sn), BEB on Hartree–Fock's levels is off by a mean of 1.54 Å² (20.6%), and it misses the limits that were set beforehand (20% in values, 50% in their differences, and 85% of those with the right sign). Its mean signed error is -9.8%, and its largest is 3.71 Å². Its differences between related molecules are 38% off, and 10 of the 11 that are clearly not zero have the right sign. On those 13, BEB on G₀W₀'s levels is off by 22.7%, and misses the limits too. On 7 more (alcohols, oxides of nitrogen and C2H2), which are too few to judge, the two are off by 12.5% and 20.6%, or 16.1% and 19.5% with a rough value for SiMe4.", "The rates, and the cross sections away from the peak, aren't checked.", "On 240 measured photoelectron bands up to 20 eV, of 50 small closed-shell molecules with no metal (matched in order), G₀W₀ is off by a mean of 0.24 eV (1.6%) and at most 1.0 eV, which passes the limit of 3% that was set beforehand. On 58 measured first bands of closed shells, many with heavy atoms, G₀W₀ is off by a mean of 0.15 eV (1.3%) and at most 0.5 eV, which passes the limit of 3% that was set beforehand. Radicals' aren't checked.", "On 16 measured polarisabilities (of hydrides, halides, three metallocenes and OsO4), ωB97M-V is off by a mean of 0.31 Å³ (3.6%), which passes the limit of 6% that was set beforehand, as do its trends. It had no case like this one, so this counts as unchecked."], "vertical_ionisation_energy_eV": {"ωB97M-V": 7.07, "PBE0-D3(BJ)": 7.25, "r²SCAN-D4": 7.32, "B2GP-PLYP-D3(BJ)": 7.14, "CCSD(T)": 7.2}, "Hartree–Fock_orbitals_[binding_eV,kinetic_eV,electrons]": [[7.7, 9.8, 1, "moved to the ionisation energy"], [9.3, 12.3, 1], [9.7, 12.5, 1], [12.5, 9.5, 1], [13.0, 14.1, 8], [13.7, 8.7, 1], [19.3, 8.4, 3], [19.7, 7.6, 1]], "BEB_cross_section_Å²": {"8 eV": 0.264, "10 eV": 0.927, "12 eV": 1.84, "15 eV": 3.9, "20 eV": 7.28, "30 eV": 11.3, "50 eV": 13.2, "70 eV": 12.8, "100 eV": 11.6, "200 eV": 8.31, "500 eV": 4.5, "1000 eV": 2.64}, "its_peak": {"eV": 53, "Å²": 13.2}, "BEB_rate_coefficient_for_Maxwellian_electrons_m³_per_s": {"kT = 2 eV": {"value": 1.1e-15, "with_the_methods'_highest_and_lowest_ionisation_energies": [1e-15, 1.1e-15]}, "kT = 3 eV": {"value": 6.1e-15, "with_the_methods'_highest_and_lowest_ionisation_energies": [5.7e-15, 6.1e-15]}, "kT = 5 eV": {"value": 3e-14, "with_the_methods'_highest_and_lowest_ionisation_energies": [2.8e-14, 3e-14]}, "kT = 10 eV": {"value": 1.2e-13, "with_the_methods'_highest_and_lowest_ionisation_energies": [1.2e-13, 1.2e-13]}}, "on_G₀W₀'s_levels": {"G₀W₀_levels_[binding_eV,kinetic_eV,electrons,make-up]": [[7.5, 10.1, 1, "60% Al 3p"], [9.2, 12.4, 1, "53% Si 3p, 26% Al 3p"], [9.5, 12.5, 1, "54% Si 3p, 24% Al 3p"], [12.3, 13.5, 3, "51% H 1s, 40% Si 3p"], [12.4, 10.8, 1, "42% Si 3p, 29% H 1s"], [12.4, 14.2, 5, "57% H 1s, 39% Si 3p"], [12.9, 8.7, 1, "45% Al 3s, 40% Si 3p"], [17.6, 8.6, 2, "49% Si 3s, 40% H 1s"], [17.8, 7.6, 2, "50% Si 3s, 37% H 1s"]], "BEB_cross_section_Å²": {"8 eV": 0.121, "10 eV": 0.763, "12 eV": 1.66, "15 eV": 4.18, "20 eV": 7.91, "30 eV": 12.1, "50 eV": 14.0, "70 eV": 13.6, "100 eV": 12.3, "200 eV": 8.72, "500 eV": 4.71, "1000 eV": 2.75}, "its_peak": {"eV": 52, "Å²": 14.0}, "BEB_rate_coefficient_for_Maxwellian_electrons_m³_per_s": {"kT = 2 eV": 1e-15, "kT = 3 eV": 6e-15, "kT = 5 eV": 3.1e-14, "kT = 10 eV": 1.3e-13}, "agreement": "Its first level, at 7.50 eV, is 6% above ωB97M-V's vertical ionisation energy. Its peak is 6% above that on Hartree–Fock's levels, and its rate at kT = 3 eV is 2% below theirs."}, "in_ωB97M-V": {"dipole_moment_D": 0.96, "mean_polarisability_Å³": 16.5}, "atoms_in_ωB97X-D3(BJ)_Å": "Al 0.000 0.000 0.000; Si -1.153 1.350 1.693; H -0.251 2.429 2.186; H -1.521 0.503 2.862; H -2.396 1.997 1.198; Si 2.027 -1.185 0.711; H 2.990 -0.253 1.360; H 2.740 -1.867 -0.400; H 1.661 -2.225 1.714", "run_times": ["ωB97X-D3(BJ) relaxations of a neutral species, with its vibrations, and its single points in four functionals and with spin–orbit coupling, and its ions at that structure, its Hartree–Fock orbitals and its dipole in small fields, in PySCF (9 atoms): 348 s on 4 vCPUs (Intel Xeon).", "ωB97X-D3(BJ) single points of a neutral and its cation, with the neutral's Hartree–Fock orbitals and G0W0 levels, in PySCF (9 atoms): 29 s on 4 vCPUs (Intel Xeon)."]}